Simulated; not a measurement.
{"formula": "C2H12F6N2Si", "space_group": "Pnnm", "property": "lattice thermal conductivity", "of": {"temperature_K": 600}, "method": {"name": "the phonons' Boltzmann equation with three-phonon, four-phonon and isotope scattering, and wave-like tunnelling between branches, on forces from r²SCAN+rVV10", "program": "The DFT code, phono3py 4.13 and FourPhonon 1.3, with our own scripts for the force constants", "known_error": "In our tests near 300 K, some in PBEsol, crystals that were too anharmonic for this method or had imaginary modes came out at 0.3 to 4 times the measured value."}, "notes": ["The crystal is taken as perfectly ordered, and any mixing of its elements on one kind of site, as in a solid solution, would usually lower the conductivity, and greatly if their masses differ widely.", "An element's sites are numbered in the order in which the structure lists them.", "Wavevectors q are in the reciprocal axes of the conventional cell.", "The remaining notes are on the crystal's structure and ground state.", "In a crystal of molecules, the gap in r²SCAN+rVV10 was typically 35 to 45% narrower than by G₀W₀ in our tests."], "caution": "Some of these results are doubtful; see the notes after them.", "structure": {"cell": {"a": 7.005, "b": 9.361, "c": 6.04}, "sites": [["N", "4g", 0.3409, 0.2971, 0], ["H", "4g", 0.2159, 0.2398, 0], ["H", "4g", 0.3618, 0.7321, 0], ["H", "8h", 0.0054, 0.3645, 0.3532], ["H", "8h", 0.1595, 0.8635, 0.3642], ["Si", "2a", 0, 0, 0], ["C", "4g", 0.4896, 0.7978, 0], ["F", "4g", 0.0354, 0.8206, 0], ["F", "8h", 0.1689, 0.0203, 0.1985]], "relaxed_in": "r²SCAN+rVV10", "starting_structure": "a calculated one from the Materials Project"}, "values": {"conductivity_W_per_m_K": null}, "ground_state": {"method": "r²SCAN+rVV10", "program": "dft", "energy_above_hull_meV_per_atom": 49, "magnetic_order": "none"}, "notes_on_the_results": {"notes": ["The conductivity isn't settled, since at 600 K the calculated widths of its phonons are on average 63.5% of their frequencies, counting none as over 100%, and we trust this perturbation theory only up to 8%. Without four-phonon scattering, whose calculated rates are unsure once they are so high, the mean width would be 12.0%. The fitted force constants give no imaginary phonon.", "Much of the heat would pass by tunnelling between modes, which this method overestimates in a crystal of weakly bound layers, chains or molecules. The solution itself came to 5.73 W/(m K), as a mean over directions. That and the figures below may be far off, and count as no values. In our tests, crystals that were too anharmonic mostly came out at 0.4 to 0.9 times their measured conductivities, but CuI at 4 times. The force constants were fitted to the forces in 36 randomly displaced supercells, with Born charges found by perturbation theory with r²SCAN.", "By direction, the solution came to 4.39 W/(m K) along a, 5.52 along b and 7.29 along c. The lowest isn't settled, since much of it is tunnelling between modes, which this method overestimates across weakly bound layers or chains. The middle principal value, 5.52, may be too high, since 99% of it is tunnelling between modes, which this method overestimates across weakly bound chains or molecules.", "The heat capacity is 3.02 MJ/(m³ K). In displacements as large as classical thermal motion's, the cubic forces are 21% of the harmonic ones. The strongest bonds set that figure, which says little of a loosely held atom. Over all the modes, most of which carry little heat, the phonons' widths are on average 63.5% of their frequencies, and would be 12.0% without four-phonon scattering. Four-phonon collisions make 61% of the scattering of those that carry the heat.", "Half of the heat is carried by phonons below 32 cm⁻¹, and nine tenths below 416, in a spectrum that reaches 3369 and whose widest gap runs from 1678 to 3089. Half is carried by free paths of over 0.73 nm, in modes that hold 0.57% of the heat capacity. Half is carried by phonons that are faster than 1.9 km/s, and half by those that live longer than 0.40 ps. These medians follow whichever modes still carry the heat, so more scattering can raise them.", "By frequency, in steps of 100 cm⁻¹ from zero, the shares of the heat are 86, 1, 2, 0, 3, 0, 0 and 6%, with 1% above 800. By branch, counted from the lowest at each wavevector, the first 6 carry 19, 32, 5, 2, 5 and 9%, and the other 132 together 27%.", "These are the 8 modes with the largest shares of the heat on this mesh of 105 wavevectors, each with its number of equivalent wavevectors, its frequency, speed and lifetime, and their joint share: branch 2 at q = (1/5, 0, 0), ×2, 21 cm⁻¹, 2.4 km/s, 3.2 ps, 13.2%; branch 2 at q = (1/5, 0, 1/7), ×4, 22 cm⁻¹, 2.0 km/s, 1.2 ps, 5.6%; branch 7 at q = (1/5, 1/3, 0), ×4, 60 cm⁻¹, 3.2 km/s, 0.29 ps, 4.4%; branch 2 at q = (0, 1/3, 1/7), ×4, 24 cm⁻¹, 1.9 km/s, 0.78 ps, 4.2%; branch 1 at q = (0, 0, 1/7), ×2, 4 cm⁻¹, 0.91 km/s, 8.0 ps, 3.5%; branch 3 at q = (0, 0, 1/7), ×2, 26 cm⁻¹, 3.2 km/s, 0.63 ps, 3.5%; branch 2 at q = (0, 1/3, 0), ×2, 25 cm⁻¹, 2.1 km/s, 0.83 ps, 3.5%; branch 6 at q = (1/5, 1/3, 3/7), ×8, 56 cm⁻¹, 2.3 km/s, 0.29 ps, 2.8%. The modes nearest Γ also stand for the longer waves that the mesh misses, so their shares, and those of the lowest frequencies, depend on the mesh. The four-phonon rates are sampled at random, so the lifetime and share of a mode that is scattered mostly that way can be far off.", "It would be 3% higher without four-phonon scattering, the same with one isotope of each element, and the same by relaxation times, which treat every collision as resisting the flow. Tunnelling between modes gives 99% of it, or 5.7 W/(m K), which is left out of the shares of the heat above. In grains of 100 nm, whose walls scatter every phonon, it is 5.73 W/(m K), or 100% as much. That includes 5.7 W/(m K) of tunnelling, which was calculated again with the walls' scattering added to the modes' widths. Of the heat in those grains, tunnelling aside, half is carried below 32 cm⁻¹ and nine tenths below 418, and the lowest three branches carry 56%. Tunnelling isn't calculated again for the mean values without four-phonon scattering and with one isotope of each element, but is held at 5.7 W/(m K).", "By the fitted force constants, the lowest optical mode at Γ is 36 cm⁻¹, with 91% of its kinetic energy on F (65% on F2 and 27% on F1); and the lowest mode of the waves that double the cell, at q = (1/2, 1/2, 0), is 28 cm⁻¹, moving the atoms mostly along c, with 57% of its kinetic energy on F (38% on F2 and 19% on F1), 15% on Si, 12% on N and 11% on C. Under 40 cm⁻¹ the fit can be off by tens of cm⁻¹, and can hide a weak instability. A mode can be low because its atoms are heavy, so these shares needn't show which atom is held most loosely.", "At 600 K its phonons are strongly damped. Heat then also shifts their frequencies, which is left out, and can change the value by a third or more. The widths and the four-phonon share may be too high, and the conductivity too low, since the crystal has stiff bonds, with phonons up to 3369 cm⁻¹, and where such bonds swing, as in a molecular ion, this method can overstate four-phonon scattering. Hydrogen's zero-point motion is large, and its effect on the force constants is left out. In our test, r²SCAN gave LiH 1.5 times its measured conductivity, and NaH 3 times a pressed pellet's.", "In its harmonic spectrum, by frozen waves, a mode at Γ or on the zone's boundary is too soft, beside the calculation's noise, to be sure of its frequency or that it's real."]}, "run_times": {"this_property": ["Drawing of randomly displaced supercells: 4 s on 4 vCPUs (AMD EPYC).", "r²SCAN+rVV10 single point, 40 runs: from 5 s (184 atoms, 2 k-points) to 38 s (230 atoms, 2 k-points) on 16 vCPUs, summing to 10 min.", "r²SCAN DFPT permittivity and Born charges with their ground state (46 atoms, 24 k-points, further k-points of its own for the field's response): 28 s on 16 vCPUs (Intel Xeon).", "phono3py and FourPhonon, phonon Boltzmann transport with three-phonon scattering and randomly sampled four-phonon processes, after a fit of force constants to given forces (46 atoms, 105 three-phonon q-points): 8.1 min on 16 vCPUs (AMD EPYC).", "Together these used 5.1 vCPU-hours."]}}